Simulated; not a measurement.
{"formula": "RbCr3O5", "space_group": "C2/m", "property": "effective masses", "method": {"name": "r²SCAN+U without spin–orbit coupling or phonons, as the bare bands' conductivity masses, averaged over each edge's carriers at 300 K", "program": "The DFT code and BoltzTraP2 26.3.1"}, "notes": ["A carrier's mass is the harmonic mean over directions.", "The distance to the next band is the least at one k-point, among the states within 0.1 eV of the edge.", "A density-of-states mass is that of one band with both spins which would hold as many carriers.", "The moments are held in their order, which a real crystal may have lost at 300 K. Another order, even of nearly the same energy, can halve or double a heavy mass.", "These masses can depend strongly on the U, and with the same U two codes differed by a quarter in one of our tests. Real carriers in such a crystal may hop as small polarons, which are left out.", "Coordinates of k are in the reciprocal axes of the conventional cell.", "The remaining notes are on the crystal's structure and ground state.", "In our tests on oxides, the gap in r²SCAN with a U missed measured ones by 0.5 eV on average, and was about as often too wide as too narrow.", "r²SCAN+U can choose the wrong magnetic order, or give one to a crystal that really has none."], "caution": "Some of these results are doubtful; see the notes after them.", "values": {"electron_mass_mₑ": 5.7, "electron_masses_by_direction_mₑ": {"at 3° from a": 3.7, "along b": 4.2, "at 3° from the normal to the ab plane": 47}, "electron_density_of_states_mass_mₑ": 5.6, "effective_density_of_conduction_states_at_300_K_per_cm3": 3.3e+20, "conduction_bottom_at": "near k = (1, 0.43, 0)", "distance_to_the_next_conduction_band_of_its_spin_eV": 0.13, "distance_to_the_conduction_bottom_of_the_other_spin_eV": 0.39, "hole_mass_mₑ": 5.8, "hole_masses_by_direction_mₑ": {"along b": 4.8, "at 6° from c": 4.9, "at 6° from the normal to the bc plane": 9.5}, "hole_density_of_states_mass_mₑ": 3.7, "effective_density_of_valence_states_at_300_K_per_cm3": 1.8e+20, "valence_top_at": "Γ", "distance_to_the_next_valence_band_of_its_spin_eV": 0.01, "distance_to_the_valence_top_of_the_other_spin_eV": 0.05}, "structure": {"cell": {"a": 16.671, "b": 2.997, "c": 10.117, "beta": 123.45}, "sites": [["Rb", "4i", 0.2457, 0, 0.3273], ["Cr", "2a", 0, 0, 0], ["Cr", "2c", 0, 0, 0.5], ["Cr", "4i", 0.3376, 0, 0.1092], ["Cr", "4i", 0.4778, 0, 0.7259], ["O", "4i", 0.0708, 0, 0.8856], ["O", "4i", 0.0888, 0, 0.4185], ["O", "4i", 0.2352, 0, 0.8847], ["O", "4i", 0.4237, 0, 0.8523], ["O", "4i", 0.433, 0, 0.3479]], "relaxed_in": "r²SCAN+U (U = 1 eV on Cr)", "starting_structure": "a guess, made by putting other elements into another crystal's structure, and relaxing or resizing it with learned potentials"}, "ground_state": {"method": "r²SCAN+U", "program": "dft", "energy_above_hull_meV_per_atom": 0, "magnetic_order": "ferrimagnetic"}, "notes_on_the_results": {"notes": ["The remaining notes are on the crystal's structure and ground state.", "The lowest calculated mixture of competing phases rests on the fitted energy of Cr, with which that metal's compounds are usually off by 0.1 eV for each of its atoms, and seldom by over 0.3. Alloys and other metal-rich compounds of Cr are left out in r²SCAN+U, and one of them might lower the mixture."], "on_the_method": {"known_error": "We have no test on magnets or on bands as narrow as its electrons' and holes', whose masses depend strongly on the functional and the U, and whose real carriers often hop as small polarons."}}, "run_times": {"this_property": ["r²SCAN+U single point with band energies, 5 runs (18 atoms, 216 k-points, spin-polarised): from 26 s (bands at 1 k-point) to 90 s (bands at 298 k-points) on 16 vCPUs (Intel Xeon), summing to 4.7 min.", "BoltzTraP2, band interpolation and Boltzmann transport (18 atoms, 14 bands, 346 irreducible k-points): 8 s on 4 vCPUs (Intel Xeon).", "Together these used 75 vCPU-minutes."]}}